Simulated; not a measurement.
{"formula": "RbTl3Cr2Cl9", "space_group": "P-3m1", "property": "magnetic ground state among collinear orders", "method": {"name": "r²SCAN+U+rVV10 (U = 1 eV on Cr)", "program": "dft", "known_error": "On oxides and halides with a U in our tests, it told rightly whether a magnet has a net moment or is an antiferromagnet in 158 of 184, missed measured ordered moments by 0.3 μB on average, and gave an order to 10 of 11 that really have none. Its competing phases and elements may have used any of our builds. Put on one zero, their energies agreed within 0.13 meV per atom in nine of ten, but about one magnetic run in fifty ended in another state."}, "notes": ["The moments are spins alone, and a site's is that within a sphere whose radius is about 0.4 of its atom's shortest bond.", "The values with spin–orbit coupling rest on a further run, with no atom moved and the spins started along c. All the others leave it out.", "In our tests on five chlorides and bromides, the gap in r²SCAN with a U was up to 1.5 eV too narrow."], "caution": "Some of these results are doubtful; see the notes after them.", "values": {"magnetic_order": "ferromagnetic", "kind_of_order_is_decided_in_this_method": false, "net_moment_μB_per_formula_unit": 7.0, "magnetisation_T": 0.19, "site_moments_μB": {"Cr": 3.08}, "with_spin_orbit": {"sizes_of_spin_moments_μB": {"Cr": 3.08}, "net_spin_moment_μB_per_formula_unit": 7.0}, "without_it_on_the_same_k_points": {"sizes_of_spin_moments_μB": {"Cr": 3.08}, "net_spin_moment_μB_per_formula_unit": 7.0}, "list_of_orders": [{"order": "parallel spins", "energy_meV_per_magnetic_atom": 0}, {"order": "spins opposed in none of the Cr–Cr pairs at 4.98 Å, none at 5.08 Å, none at 6.88 Å and all at 8.38 Å", "energy_meV_per_magnetic_atom": 0.0}, {"order": "spins opposed in half of the Cr–Cr pairs at 4.98 Å, none at 5.08 Å, all at 6.88 Å and all at 8.38 Å", "energy_meV_per_magnetic_atom": 3.1}, {"order": "spins opposed in half of the Cr–Cr pairs at 4.98 Å, none at 5.08 Å, all at 6.88 Å and none at 8.38 Å", "energy_meV_per_magnetic_atom": 3.2}, {"order": "spins opposed in all of the Cr–Cr pairs at 4.98 Å, all at 5.08 Å, none at 6.88 Å and none at 8.38 Å", "energy_meV_per_magnetic_atom": 157}]}, "structure": {"cell": {"a": 6.937, "c": 10.396}, "sites": [["Rb", "1a", 0, 0, 0], ["Tl", "1b", 0, 0, 0.5], ["Tl", "2d", "1/3", "2/3", 0.2533], ["Cr", "2d", "1/3", "2/3", 0.6449], ["Cl", "3f", 0.5, 0, 0.5], ["Cl", "6i", 0.1694, 0.8306, 0.766]], "relaxed_in": "r²SCAN+U+rVV10 (U = 1 eV on Cr)", "starting_structure": "a calculated one from the Alexandria database"}, "ground_state": {"method": "r²SCAN+U+rVV10", "program": "dft", "energy_above_hull_meV_per_atom": 65}, "notes_on_the_results": {"notes": ["By their coarse meshes of k-points, the list's energies can be several meV off.", "The magnetic order is undecided, since the lowest states are too close to rank with confidence. The values are for one of them. The pairs that Cl bridges at over 140° are Cr–Cl–Cr at 5.01 Å (180°).", "This is the lowest state found from 13 collinear starts. The list's distances and energies, per Cr, are from rougher runs with fewer k-points, on the structure relaxed from parallel spins. In the rougher runs, an opposed order at 0.0 meV per Cr has a gap in r²SCAN+U+rVV10 that is 0.10 eV wider than parallel spins'. The list leaves out further states, from +5.0 up.", "In its magnetic order, a distortion strains the crystal by up to 1.1% and shifts atoms by up to 0.06 Å, which is averaged out in the structure that is given. Before that averaging, Cr has 6 Cl at 2.31 to 2.54 Å.", "The electrons with a U may settle in several states, and this is the lowest that a search found in this cell. A run that starts from free atoms' orbitals, with high parallel spins, ends instead in a metal. That lies 4 meV per atom above the lowest state that a search of the orbitals finds, with both on a starting guess that a learned potential had relaxed and DFT hadn't."]}}